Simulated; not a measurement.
{"material": "Mo(110) on LaScO₃(100) (orthorhombic perovskite structure)", "family": "metal films on oxides and halides", "design": {"metal": "Mo(110)", "substrate": "LaScO3(100)"}, "interface": "Mo(110) on LaScO₃(100) (orthorhombic perovskite structure)", "metal_structure": "bcc", "model": "A clean film on a clean face, at 0 K. It is strained to a common cell with at least six of its atoms to a layer, and never to a smaller one or a multiple of that, even where the two lattices match, so it usually meets the face at many different sites. The work of adhesion is the work to part them, or twice the metal's surface energy if that is less. The contact angle follows from it by the Young–Dupré equation.", "method": "r²SCAN+rVV10 with PAW at 450 eV, in the DFT code. The learned potential PET-MAD searched for the face's reconstruction and the film's placing, and DFT relaxed the lowest that it found, with the ceramic's lower half held and the film's outer layers rigid. There is no dipole correction. Each material's crystal and surface energy, and an insulator's band edges, were calculated once beforehand, and aren't among this design's timed runs.", "check_against_measurements": {"summary": "The work of adhesion was compared with published wetting, mostly read at second hand (Harding 1970, Ogino 1973, Li 1992, Gladkikh 2015, and others). Nearly all is of liquid drops, whose works were divided by 0.78, the median ratio of the liquids' measured tensions to the calculated surface energies. On 46 pairs, changes were 0.73 J/m² off, against 0.84 for predicting none, but changes of substrate alone were no better than predicting none, and Fe, Co and Ni on silica came out about 1 J/m² too low. So the least change is supported only for a change of metal. A single contact angle, fitted to all pairs, does better, at 0.60. Pairs that reacted in the laboratory were left out, though some are allowed here, such as Ti on MgO. The angle was not scored, and the height and the barrier are unchecked. Three pairs that were found later, on Y₂O₃ and BaTiO₃, were missed by 0.4 to 0.6 J/m², and leave those figures nearly as they are. Only 16 of the listed crystals were compared, so the rest are unchecked, as are films of Sb, Bi and compounds.", "properties": {"work of adhesion": {"bar": "missed, with an error in a change of 0.73 J/m² where at most 0.45 was allowed, and 73% of signs right where 80% were needed", "least_change_taken_as_resolved": "0.8 J/m²"}}, "failed": {"a work of adhesion's change between two substrates": "an error in a change of 0.68 J/m², against a bar of 0.45 and 0.60 for predicting no change"}}, "known_limit": "The work to part is the strained film's, while the metal's surface energy is the unstrained one. The contact angle, the cap on the work of adhesion and any interface energy therefore mix the two, and may be biased where the strain changes the film's area by over 5%, as it does in this cell. The size of that bias wasn't calculated.", "work_of_adhesion_J_per_m2": 1.98, "work_to_part_J_per_m2": 1.98, "work_to_part_before_sides_relax_J_per_m2": 2.8, "work_to_part_by_PET_MAD_J_per_m2": 1.6, "contact_angle_degrees": 114, "metal_surface_energy_J_per_m2": 3.37, "ceramic_surface_energy_mean_of_both_faces_J_per_m2": 1.45, "first_layer_above_highest_ceramic_atom_angstrom": 1.65, "first_layer_to_nearest_ceramic_atom": {"Mo–O": {"least_angstrom": 2.16, "mean_angstrom": 2.4}, "Mo–La": {"least_angstrom": 3.13, "mean_angstrom": 3.45}, "Mo–Sc": {"least_angstrom": 2.89, "mean_angstrom": 3.39}}, "in_the_top_angstrom_of_a_cell_of_the_bare_face": "4 O, 1 La and 2 Sc", "area_angstrom2": 45.7, "film_principal_strains": [0.0482, 0.0404], "angle_as_laid_between_film_shortest_in_plane_bond_and_face_shortest_repeat_degrees": 0.0, "k_mesh": [5, 3, 1], "electron_barrier_with_HSE06_edges_eV": 1.61, "ceramic_HSE06_gap_on_its_mesh_eV": 5.86, "barrier_range_over_the_middle_atoms_eV": 0.24, "barrier_definition": "The bulk's HSE06 conduction edge, lined up on the electrostatic potential at the slab's middle atoms, less the slab's r²SCAN+rVV10 Fermi level. The range is the span of those atoms' line-ups. That span is between single sites of a thin, relaxed slab, and isn't the mean's error. In 173 test designs the innermost atoms alone moved the mean by at most about 0.25 eV.", "bulk_HSE06_and_r2SCAN_edges_seconds_on_16_CPUs": 309, "crystals": ["LaScO₃ is indexed in Pnma, with a = 5.776 Å, b = 8.071 Å, c = 5.665 Å, as DFT relaxed it. It started from the Crystallography Open Database's entry 1532823, which PET-MAD relaxed first."], "structure_relaxed_by_PET_MAD": {"cell_angstrom": [[0.0, 5.665, 0.0], [-8.071, 0.0, 0.0], [0.0, 0.0, 29.862]], "elements": ["O", "O", "La", "O", "Sc", "Sc", "O", "La", "O", "O", "O", "O", "La", "O", "Sc", "Sc", "O", "La", "O", "O", "O", "O", "La", "O", "Sc", "Sc", "O", "La", "O", "O", "O", "O", "La", "O", "Sc", "Sc", "O", "La", "O", "O", "Mo", "Mo", "Mo", "Mo", "Mo", "Mo", "Mo", "Mo", "Mo", "Mo", "Mo", "Mo", "Mo", "Mo", "Mo", "Mo", "Mo", "Mo", "Mo", "Mo", "Mo", "Mo", "Mo", "Mo"], "positions_angstrom": [[-4.155, 0.891, 5.501], [-7.952, 0.891, 5.5], [-2.018, 0.109, 6.211], [-6.054, 3.338, 6.114], [-7.97, 2.668, 6.434], [-4.138, 2.668, 6.433], [-2.018, 2.457, 6.499], [-6.055, 5.635, 6.536], [-3.653, 4.466, 7.526], [-0.382, 4.466, 7.526], [-4.447, 1.719, 8.154], [-7.659, 1.718, 8.153], [-2.019, 2.933, 8.971], [-6.054, 5.099, 9.076], [-8.049, 5.636, 9.234], [-4.059, 5.636, 9.233], [-2.018, 0.529, 9.326], [-6.054, 2.774, 9.602], [-3.618, 3.99, 10.446], [-0.418, 3.99, 10.446], [-4.429, 1.146, 11.0], [-7.688, 1.142, 10.999], [-2.005, 5.591, 11.841], [-6.052, 3.308, 12.118], [-0.053, 2.821, 12.163], [-3.985, 2.822, 12.152], [-2.02, 2.255, 12.322], [-6.068, 0.039, 12.338], [-3.544, 4.505, 13.389], [-0.457, 4.501, 13.377], [-4.263, 1.728, 13.952], [-7.83, 1.71, 13.938], [-2.038, 2.872, 14.794], [-6.047, 5.274, 14.63], [-0.008, 5.677, 15.119], [-3.996, 5.69, 15.079], [-1.981, 0.481, 15.491], [-6.066, 2.951, 15.0], [-4.003, 3.891, 16.24], [-0.198, 3.868, 16.215], [-1.723, 6.429, 17.688], [-1.483, 8.889, 17.885], [-4.399, 8.078, 17.818], [-6.912, 7.061, 17.962], [-4.393, 5.215, 17.907], [-7.067, 10.109, 17.88], [-0.342, 5.284, 19.92], [-0.307, 8.091, 19.951], [-3.031, 7.161, 19.912], [-5.688, 6.21, 20.0], [-2.991, 10.004, 19.91], [-5.69, 9.043, 19.956], [-1.655, 6.205, 22.139], [-1.655, 9.037, 22.139], [-4.345, 8.093, 22.139], [-7.036, 7.149, 22.139], [-4.345, 5.261, 22.139], [-7.036, 9.981, 22.139], [-0.31, 5.261, 24.362], [-0.31, 8.093, 24.362], [-3.0, 7.149, 24.362], [-5.69, 6.205, 24.362], [-3.0, 9.981, 24.362], [-5.69, 9.037, 24.362]]}, "structure_relaxed_by_DFT": {"cell_angstrom": [[0.0, 5.665, 0.0], [-8.071, 0.0, 0.0], [0.0, 0.0, 29.862]], "elements": ["O", "O", "La", "O", "Sc", "Sc", "O", "La", "O", "O", "O", "O", "La", "O", "Sc", "Sc", "O", "La", "O", "O", "O", "O", "La", "O", "Sc", "Sc", "O", "La", "O", "O", "O", "O", "La", "O", "Sc", "Sc", "O", "La", "O", "O", "Mo", "Mo", "Mo", "Mo", "Mo", "Mo", "Mo", "Mo", "Mo", "Mo", "Mo", "Mo", "Mo", "Mo", "Mo", "Mo", "Mo", "Mo", "Mo", "Mo", "Mo", "Mo", "Mo", "Mo"], "positions_angstrom": [[-4.155, 0.891, 5.501], [-7.952, 0.891, 5.5], [-2.018, 0.109, 6.211], [-6.054, 3.338, 6.114], [-7.97, 2.668, 6.434], [-4.138, 2.668, 6.433], [-2.018, 2.457, 6.499], [-6.055, 5.635, 6.536], [-3.653, 4.466, 7.526], [-0.382, 4.466, 7.526], [-4.447, 1.719, 8.154], [-7.659, 1.718, 8.153], [-2.019, 2.933, 8.971], [-6.054, 5.099, 9.076], [-8.049, 5.636, 9.234], [-4.059, 5.636, 9.233], [-2.018, 0.529, 9.326], [-6.054, 2.774, 9.602], [-3.618, 3.99, 10.446], [-0.418, 3.99, 10.446], [-4.433, 1.144, 10.983], [-7.687, 1.143, 10.978], [-2.01, 5.595, 11.855], [-6.058, 3.311, 12.076], [-0.058, 2.817, 12.169], [-3.994, 2.818, 12.163], [-2.028, 2.26, 12.28], [-6.068, 0.038, 12.349], [-3.575, 4.512, 13.354], [-0.453, 4.501, 13.352], [-4.294, 1.712, 13.928], [-7.831, 1.689, 13.902], [-2.055, 2.87, 14.824], [-6.058, 5.258, 14.638], [-0.008, 5.66, 15.084], [-4.008, 5.67, 15.051], [-1.993, 0.453, 15.439], [-6.102, 2.929, 15.04], [-4.011, 3.867, 16.182], [-0.214, 3.872, 16.17], [-1.674, 6.41, 17.649], [-1.453, 8.839, 17.876], [-4.406, 8.078, 17.811], [-6.899, 7.035, 17.921], [-4.388, 5.194, 17.879], [-7.07, 10.066, 17.871], [-0.322, 5.253, 19.9], [-0.268, 8.061, 19.928], [-3.009, 7.134, 19.899], [-5.665, 6.193, 19.97], [-2.97, 9.976, 19.878], [-5.651, 9.017, 19.942], [-1.637, 6.187, 22.07], [-1.637, 9.019, 22.07], [-4.327, 8.075, 22.07], [-7.018, 7.131, 22.07], [-4.327, 5.243, 22.07], [-7.018, 9.964, 22.07], [-0.292, 5.243, 24.292], [-0.292, 8.075, 24.292], [-2.982, 7.131, 24.292], [-5.673, 6.187, 24.292], [-2.982, 9.963, 24.292], [-5.673, 9.019, 24.292]]}, "notes_on_the_results": {"warnings": ["The ceramic's highest atom, from which the height is taken, is one O that stands 0.26 Å higher than the top of the bare face. It needn't have risen alone."]}, "run_times": ["search of a film's placings with PET-MAD (64 atoms): 41 s on 16 vCPUs (AMD EPYC).", "r²SCAN+rVV10 relaxation of a slab, 5 runs (24 to 64 atoms): 28 to 328 s each on 16 vCPUs (AMD EPYC, Intel Xeon).", "r²SCAN+rVV10 levels of a slab (64 atoms): 40 s on 16 vCPUs (Intel Xeon)."]}